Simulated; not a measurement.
{"formula": "Sc2TiZnO", "space_group": "P4/mmm", "property": "orbital make-up of the electronic states", "method": {"name": "r²SCAN, with Löwdin's projections of the states", "program": "our DFT code", "known_error": "In our tests on 61 crystals, our DFT code and VASP agreed within 0.05 eV on a centre and 1 point on a share nine times in ten, but another choice of orbitals often changes a share by 10 to 60% of itself, and typically moves a centre by 0.1 eV, or by 0.3 for an early metal's d and 0.7 for a metal's p."}, "notes": ["Our DFT code projects the states on free atoms' orbitals, made orthogonal by Löwdin's method, and our own script averages over energy, so counts and shares are approximate.", "A shell's centre is the mean energy of the middle 80% of its filled states, over all its element's atoms, and its marks are the means around their 10% and 90% points. Its count includes its share of the bonds, so a formally empty shell has one too.", "What a shell has below the lowest energy that is counted, as in the 2s bands of N, O and F, is left out, so its count can be short.", "In our tests against measurement (in arXiv:1505.05245 and arXiv:2007.11150), r²SCAN put the d states of Zn and Cd 1.6 to 3.2 eV too high.", "Energies are from the Fermi level, and states are counted down to −12 eV, or −17 for Zn 3d. A shell may have gaps between its marks, so its centre is a mean and needn't be a level. Weight in a distant band can pull a mark far out, and the centre too.", "Densities of states are of both spins, and are converged to about 5%, except beside narrow peaks and in dips. Those at the Fermi level are averaged over about 0.1 eV, so beside a steep edge they take in its tail.", "The rest of the states lies in shells that aren't named, such as most elements' outer s, or in no orbital, as between the atoms. Most metals' empty p shells aren't projected on, so their neighbours' counts and shares take in part of that weight.", "The d shell of Sc is wide enough to take in part of the neighbours' states, so its weight in the filled states and at the Fermi level can be too high.", "The remaining notes are on the crystal's structure and ground state.", "r²SCAN can give a metal moments that are too large, or that the real one lacks, and can choose the wrong order."], "structure": {"cell": {"a": 4.325, "c": 4.151}, "sites": [["Sc", "2e", 0, 0.5, 0.5], ["Ti", "1a", 0, 0, 0], ["Zn", "1c", 0.5, 0.5, 0], ["O", "1b", 0, 0, 0.5]], "relaxed_in": "r²SCAN", "starting_structure": "a calculated one from the Alexandria database"}, "values": {"filled_shells": {"Sc 3d": {"electrons_per_atom": 2.0, "centre_eV": -1.97, "lower_mark_eV": -6.8, "upper_mark_eV": -0.4}, "Ti 3d": {"electrons_per_atom": 3.0, "centre_eV": -1.46, "lower_mark_eV": -5.9, "upper_mark_eV": -0.3}, "Zn 3d": {"electrons_per_atom": 9.9, "centre_eV": -7.05, "lower_mark_eV": -7.1, "upper_mark_eV": -7.0}, "O 2p": {"electrons_per_atom": 4.9, "centre_eV": -7.4, "lower_mark_eV": -8.2, "upper_mark_eV": -6.5}}, "states_at_the_fermi_level_per_eV_per_atom": 0.51, "mean_states_per_eV_per_atom_in_ranges_from_the_fermi_level": {"−1.5 to 0 eV": 0.68, "−0.3 to 0 eV": 0.39, "0 to 0.3 eV": 0.6, "0 to 1.5 eV": 0.85}, "shares_at_the_fermi_level_percent": {"Ti 3d": 54, "Sc 3d": 39, "O 2p": 1, "the rest": 6}, "states_at_the_fermi_level_per_eV_per_atom_of_its_element": {"Sc 3d": 0.49, "Ti 3d": 1.38, "Zn 3d": 0.013, "O 2p": 0.03}}, "ground_state": {"method": "r²SCAN", "program": "our DFT code", "energy_above_hull_meV_per_atom": 58, "magnetic_order": "antiferromagnetic"}, "notes_on_the_results": {"notes": ["Within 1.5 eV of the Fermi level the density of states, per eV and atom and averaged over about 0.1 eV, is highest (1.59) at −1.05 eV. It stays above half of that from −1.23 to −0.88 eV. Within 1.5 eV of the Fermi level it is lowest (0.34) at −0.20 eV."]}, "run_times": {"this_property": ["Our DFT code, r²SCAN single point with density of states (10 atoms, 8×8×8 k-mesh, 15×15×15 k-mesh for the density of states, spin-polarised): 39 s on 16 vCPUs (AMD EPYC)."]}}